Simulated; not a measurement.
{"property": "capture of carriers at a defect's level", "host": "monoclinic HfO₂", "formula": "HfO2", "space_group": "P2_1/c", "defect": "S on a site of O next to an interstitial N", "symbol": "S_O–N_i", "level": "(+1/0)", "lies_on": "site 2 of O's 2 kinds (3 Hf at a mean 2.08 Å in the crystal)", "method": "Every value is calculated by DFT, and not measured, in our plane-wave PAW DFT code. Each is under its method's name: the screened hybrid HSE06; DD-r²SCAN, which is r²SCAN with a share of 1/ε∞ = 0.22 of unscreened exact exchange; the middle-range hybrid HISS; or plain r²SCAN, whose gap is too narrow. The cell has 144 sites, on r²SCAN's lattice, with one mean-value k-point and smooth cutoffs centred on 510 eV (HSE06 and HISS) and 540 eV (DD-r²SCAN and r²SCAN). Each charge's start came from a search of many sites, shapes and spins in r²SCAN and HSE06, on an earlier build. HSE06 relaxed those starts. To find two states that a downhill path joins, one charge's structure is then given the other charge and relaxed. Each method relaxed both states at those spins, and followed each along the line through the minima, with closed shells kept unpolarised. Lower electronic states were searched for at both minima's structures, and not at the other points. The points take a looser SCF tolerance than the default, which moved a test's energy by under 0.2 meV. Where the carrier leaves its orbital on the defect, the difference of the two curves is extended as a straight line. Levels have Kumagai and Oba's correction (Phys. Rev. B 89, 195205), and count from that method's own band edges. The ions beyond the cell are added, as a second vibration that a point charge displaces, to the relaxation energies, Huang–Rhys factors, light, barriers and cross-sections. Cross-sections follow Alkauskas, Yan and Van de Walle (Phys. Rev. B 90, 075202), on each method's anharmonic curves. All take HSE06's electron–phonon coupling with the bands within 26 meV of the edge, uncorrected for the cell's charge, and a point charge's Sommerfeld factor at HSE06's harmonic mean mass. That analysis is by our own code. There is no spin–orbit coupling, dispersion term, vibrational entropy or narrowing of the gap by vibrations.", "lab_check": {"result": "This kind missed most of the marks that were set before it was compared with measurements. Only its levels passed. The figures are HSE06's, mostly for Si, Ge and GaN, and no gate oxide or silicon nitride was checked.", "levels": "Passed in HSE06 and DD-r²SCAN, and missed in the other two. 55 of 57 were found, and missed by 0.13 eV on average (10% of the gap), and by up to 0.67. DD-r²SCAN's missed by 0.13, HISS's by 0.18 and r²SCAN's by 0.28. Differences within a host missed by 0.14 eV, which is 90% of their mean size, though those over 0.2 eV had the right sign in 93% of pairs. The only three in oxides (Ga₂O₃ and ZnO) were all about 0.4 eV too shallow (34 to 71% of their depth). HSE06's gaps of GaN and AlN are 8% too narrow, and the other hybrids' 5 to 16% too wide. Oxides' gaps may be further off.", "relaxation_energies": "Missed. 20 were too large by 0.17 eV on average (53% of the measured mean), as an offset and not a factor, and the other hybrids' were larger still. In GaN about 0.07 eV of that comes from how the measured ones are defined. Changes within a host were good to 28%, and those over 0.1 eV had the right sign in 96% of pairs. Ten phonon energies were 37% too low, largely as they leave out the ions beyond the cell.", "light": "Missed. All 16 energies were too low, by 0.45 eV on average (17%; DD-r²SCAN's missed by 12% and HISS's by 11%) and by up to 1.3 in ZnO, though changes over 0.2 eV within a host all had the right sign. Ten widths in GaN were within 11% on average, but their order was unreliable.", "cross_sections": "Missed badly. 30 of 44 got a value. The 16 that release under three times their relaxation energy were off by a median factor of 10, and by up to 10⁵. The other 14 were off by a median factor of about 6,000, and by up to 10¹⁰ or more, nearly all too low, as were all 7 at attractive centres.", "barriers": "Missed. The cross-sections' own had a value for only 11, which missed by 0.02 eV on average, or as much as their size. Of the 16 classical barriers on the curves, 8 were under 0.1 eV, and the rest were 0.12 to 2.3 eV. So a high barrier or a small cross-section here doesn't show that the real capture is slow."}, "known_error": "A random sample, of 69 levels of 25 defects, was repeated in HSE06 in a cell about twice as large, at one k-point. In gaps over 2 eV the levels moved by 0.3% of the gap on average, the relaxation energies by 1.5% of their mean and the barriers by 5% of theirs. In narrower gaps those were 1.3%, 7% and 27%, the last mostly in a few cases. Cross-sections typically moved under twofold, but at worst by over 10⁵ (in Ge). By the later, fuller set of those repeats, about one in nine distances between the minima, and one in seven Huang–Rhys factors, moved by 10% or more. Searching 26 crossings in all coordinates changed their barriers by about 20% of their mean, and lowered 5 by over 0.1 eV. In a small cell, VASP's HSE06 repeated 172 sums of the two relaxation energies to 0.3% of their mean in the wider gaps, and to 0.5% in the narrower. In one more it ended in another electronic state, and was 55% higher. A barrier that rests on an extended curve is rough. Searching 61 defects again, with three times the random moves, found a lower state at 7 of their 183 stable charges (4%).", "definitions": "Q is the mass-weighted distance along the straight line from the higher charge's minimum (x = 0) to the lower's (x = 1). A charge's relaxation energy is its energy at the other's structure above its own minimum. Its phonon energy is from the cell's curvature along Q about that minimum, and its Huang–Rhys factor counts the phonons in its relaxation. A barrier on the curves is the least classical energy at which the two states meet, with the carrier at its band's edge. Tunnelling or a crossing off the line can make a real activation energy far lower, and a repulsive centre's field adds to it. Marcus's is (released − λ)²/4λ, for the mean relaxation energy λ, where the two are within twofold. A capture is inverted if it releases more than the final charge's relaxation energy. Light's energies are vertical ones, between the level and that band's edge. They're given where they lie in the gap and both charges keep the carrier on the defect, and don't show that it glows. A width is at half height, for a Gaussian. It takes one vibration along the line for all those in the cell, and so is narrower than they would give wherever soft and stiff ones both take part. A cross-section is for direct capture by many phonons alone, into one final structure, and is the coefficient over √(3kT/m), with the density-of-states mass. It leaves out capture through excited or hydrogen-like states, other vibrations, Auger capture and light, so a real one can be far larger. The carrier is taken to be in its band, though many oxides trap holes by themselves. A host's atom between the sites, with an empty site beside it, has sometimes just swung aside by about 1 Å, with its bonds whole. A small v is a vacancy.", "notes_with_values_in_HSE06_unless_they_name_another_method": ["In this host HSE06 traps a hole with no defect, about 0.11 eV from its band's edge. So a defect binds one only by as much as its level is deeper than that.", "Some of these results are doubtful; see the notes after them."], "band_gap_eV": {"HSE06": 5.72, "DD-r²SCAN": 6.58, "HISS": 6.58, "r²SCAN": 4.59}, "level_above_valence_band_eV": {"HSE06": 1.92, "DD-r²SCAN": 2.28, "HISS": 2.48, "r²SCAN": 1.07}, "distance_between_the_minima_u½Å": {"HSE06": 11.32, "DD-r²SCAN": 11.19, "HISS": 11.51, "r²SCAN": 11.01}, "longest_move_of_an_atom_Å": {"HSE06": 1.48, "DD-r²SCAN": 1.46, "HISS": 1.5, "r²SCAN": 1.44}, "part_of_each_relaxation_energy_from_ions_beyond_the_cell_eV": 0.28, "states": [{"charge": 1, "net_spin_μB": 0, "structure_in_HSE06": "One N lies between the sites, with 1 O at 1.48 Å, 1 S at 1.74 Å and 2 Hf at 2.16 to 2.66 Å. One S lies 0.36 Å from a 3-fold site of O, with 1 N at 1.74 Å, 3 Hf at 2.37 to 2.55 Å and 7 O at 2.65 to 2.98 Å. Those two atoms are 1.74 Å apart.", "relaxation_energy_eV": {"HISS": 0.31}, "phonon_energy_meV": {"HISS": 35}, "Huang_Rhys_factor": {"HISS": 4.2}}, {"charge": 0, "net_spin_μB": 1, "structure_in_HSE06": "One N lies on a 3-fold site of O, with 1 S at 1.63 Å, 3 Hf at 2.18 to 2.22 Å and 4 O at 2.59 to 2.76 Å. One S lies between the sites, with 1 N at 1.63 Å, 4 Hf at 2.37 to 3.17 Å and 7 O at 2.41 to 3.01 Å. Those two atoms are 1.63 Å apart. Only an atom's twelve nearest neighbours are counted, and others may be as near as the last.", "relaxation_is_a_rough_one_from_an_extended_curve_in": "HISS", "relaxation_energy_eV": {"DD-r²SCAN": 4.08, "HISS": 5.08}, "phonon_energy_meV": {"HISS": 31}, "Huang_Rhys_factor": {"HISS": 160.0}}], "electron_capture": {"reaction": "S_O–N_i(+1) + e⁻ → S_O–N_i(0)", "centre": "attractive", "energy_released_eV": {"HSE06": 3.8, "DD-r²SCAN": 4.3, "HISS": 4.1, "r²SCAN": 3.51}, "barrier_rests_on_an_extended_curve_in": "HISS", "emitted_light_eV": {"DD-r²SCAN": 0.22}, "absorbed_light_that_frees_the_carrier_eV": {"HISS": 4.41}}, "hole_capture": {"reaction": "S_O–N_i(0) + h⁺ → S_O–N_i(+1)", "centre": "neutral", "energy_released_eV": {"HSE06": 1.92, "DD-r²SCAN": 2.28, "HISS": 2.48, "r²SCAN": 1.07}, "barrier_on_the_curves_eV": {"HISS": "not found, as the level stops moving"}, "emitted_light_eV": {"HISS": 2.17}, "absorbed_light_that_frees_the_carrier_eV": {"DD-r²SCAN": 6.36}}, "agreement_between_methods": {"the_level_lies": {"in the gap's lower half": "HSE06, DD-r²SCAN, HISS and r²SCAN"}}, "atoms_in_HSE06": {"orbital_that_takes_the_carrier": "By Löwdin's projections at x = 0.8 and one k-point, which can make like atoms differ, it has 40% on S1 (mostly p), 23% on N1 (mostly p), 9% on O5 (mostly p) and 9% on O4 (mostly p), and 1% on the half of the atoms that is furthest from the defect.", "bonds_and_near_distances_that_change_most_Å_from_+1_to_0": ["Hf5–N1 3.034 → 4.348", "O1–N1 1.480 → 2.755", "Hf2–N1 3.284 → 2.197", "Hf7–S1 4.230 → 3.219", "Hf4–N1 2.659 → 3.642", "Hf6–S1 3.441 → 2.529"], "columns": "atom | place at x = 0, in Å from the defect's middle | move to x = 1, in Å | moments at x = 0 and 1, in μB | Bader charges likewise", "nearest_atoms": ["N1 | -0.18 -0.80 0.29 | 0.31 1.43 -0.24 | 0.00 0.15 | -0.66 -1.58", "S1 | 0.18 0.80 -0.29 | 0.12 0.69 -1.03 | 0.00 0.44 | -0.32 0.25", "O1 | -0.33 -1.74 -0.85 | 0.01 -0.17 -0.10 | 0.00 0.01 | -0.98 -1.36", "Hf1 | 1.72 -0.99 -0.71 | -0.25 0.07 0.02 | 0.00 0.02 | 2.62 2.73", "Hf2 | -1.87 1.97 -0.23 | 0.15 -0.17 0.09 | 0.00 0.00 | 2.66 2.64", "Hf3 | 0.96 1.44 2.06 | -0.02 -0.08 -0.08 | 0.00 0.03 | 2.72 2.75", "O2 | -0.24 -0.03 2.73 | 0.01 -0.12 -0.06 | 0.00 0.00 | -1.34 -1.35", "O3 | -0.81 -2.84 1.72 | 0.04 0.11 -0.05 | 0.00 0.00 | -1.34 -1.36", "Hf4 | -1.86 -1.19 2.32 | -0.09 -0.04 0.08 | 0.00 0.00 | 2.78 2.77", "O4 | -0.45 3.35 -0.89 | -0.11 0.31 0.16 | 0.00 0.14 | -1.35 -1.31", "O5 | 0.78 -0.35 -2.69 | 0.02 -0.08 -0.07 | 0.00 0.12 | -1.36 -1.32", "O6 | 2.53 0.20 0.99 | -0.01 0.02 -0.03 | 0.00 0.00 | -1.40 -1.41", "O7 | -0.84 2.47 1.67 | 0.02 -0.06 0.04 | 0.00 0.00 | -1.36 -1.36", "Hf5 | -1.56 -3.46 -0.18 | 0.05 0.07 -0.04 | 0.00 0.00 | 2.78 2.77", "Hf6 | 1.81 1.32 -3.27 | 0.06 0.03 -0.03 | 0.00 0.01 | 2.77 2.72", "Hf7 | -1.08 3.94 -2.82 | -0.02 0.05 0.03 | 0.00 0.00 | 2.77 2.77"]}, "host_crystal": {"primitive_cell_Å": ["5.1136 0.0000 -0.0068", "0.0000 5.1816 0.0000", "-0.8647 0.0000 5.2237"], "supercell_matrix": [[-1, 2, -1], [1, 2, 1], [2, -1, -1]], "nearest_image_Å": 12.4, "means_over_directions_in_r²SCAN": {"optical_permittivity": 4.55, "static_permittivity": 17.6, "mean_longitudinal_optical_phonon_meV": 83}, "masses_of_one_band_and_valley_in_HSE06": {"electron": {"density_of_states": 1.6, "harmonic_mean": 1.3}, "hole": {"density_of_states": 3.1, "harmonic_mean": 2.7}}}, "notes_on_the_results": {"notes_with_values_in_HSE06_unless_they_name_another_method": ["The search for starts, in HSE06 or r²SCAN, met a state well under its own lowest S_O–N_i(+1), at this charge or another, in which the host had rearranged further or another defect had formed. That state wasn't taken as a start.", "In S_O–N_i(0), S has left its site.", "The search for starts, in HSE06 or r²SCAN, met a state well under its own lowest S_O–N_i(0), at this charge or another, in which the host had rearranged further or another defect had formed. That state wasn't taken as a start.", "In S_O–N_i(0) an atom has taken another's site.", "When the search's S_O–N_i(0), which is 1.41 eV above the lowest, was given a hole, it relaxed to a state 0.64 eV above the lowest S_O–N_i(+1).", "In HSE06, DD-r²SCAN and r²SCAN the two states didn't keep one localised orbital and their own minima along the line, so there are no curves.", "In HISS the level stops moving along the line before it reaches the valence band. An excited state, which an extended curve may follow, or other motions could still take it there, so this doesn't show that holes are captured slowly.", "In HISS the carrier changes its orbital on the defect between the minima. The curves keep to one orbital, so barriers beyond that change are less sure.", "In HISS a curve has a hump between the minima, so the straight line is a poor path, and its barriers, phonon energies and cross-sections may be far off."]}, "run_times": ["HSE06 relaxation and search for lower electronic states in our DFT code, 4 runs (145 atoms): 31 to 72 s each on one H100.", "HSE06 in our DFT code: both charges' relaxations, the points of both curves, and the searches for lower electronic states (145 atoms): 374 s on one H100.", "HSE06 relaxation of the perfect supercell, and band edges in the primitive cell, in our DFT code (144 atoms): 19 s on one H200.", "HSE06 electron–phonon couplings with the band edges in our DFT code (145 atoms): 169 s on one H100.", "DD-r²SCAN in our DFT code: both charges' relaxations, the points of both curves, and the searches for lower electronic states (145 atoms): 523 s on one H100.", "DD-r²SCAN relaxation of the perfect supercell, and band edges in the primitive cell, in our DFT code (144 atoms): 17 s on one H200.", "HISS in our DFT code: both charges' relaxations, the points of both curves, and the searches for lower electronic states (145 atoms): 547 s on one H100.", "HISS relaxation of the perfect supercell, and band edges in the primitive cell, in our DFT code (144 atoms): 49 s on one H200.", "r²SCAN in our DFT code: both charges' relaxations, the points of both curves, and the searches for lower electronic states (145 atoms): 1,926 s on 32 vCPUs (AMD EPYC 9755).", "r²SCAN relaxation of the perfect supercell, and band edges in the primitive cell, in our DFT code (144 atoms): 20 s on 32 vCPUs (AMD EPYC)."]}